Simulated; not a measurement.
{"formula": "TaNi4Ag", "space_group": "F-43m", "property": "optical response and colour of a metal", "method": {"name": "r²SCAN", "program": "dft", "known_error": "In our tests on 21 metals, its reflectance near 633 nm missed the measured one by 4 percentage points in the median, but by 19 to 28 in copper, TiN and AuAl₂, and in an earlier test by 38 in VN."}, "notes": ["The spectrum is that of independent particles, without local fields or spin–orbit coupling. The free electrons' damping isn't calculated, but taken as 0.1 eV. The transitions between bands are smeared by 0.1 eV, and their lifetimes, which would smooth peaks and dips, are left out.", "A reflectance is a flat surface's at normal incidence, and the colour is that of its mirror reflection in daylight. They and ε are means over polarisations. The film is free-standing and has that mean ε, and the sunlight is AM1.5G. The sphere is far smaller than the wavelength, and a value for a range is a mean over photon energy. The dip is the lowest clear local minimum from 390 to 750 nm, and its place is only rough.", "The lowest plasmon is taken as the first energy at which ε₁ rises through zero with an ε₂ under 2, or under 5 if that zero is sharp. The strongest peak of energy loss can lie far higher. Over 8 eV ε₁ often grazes zero, so the plasmon can be many eV wide, and another zero could have counted. Its energy hasn't been tested against measurement."], "values": {"unscreened_plasma_energy_of_free_electrons_eV": 2.96, "lowest_plasmon_eV": 8.78, "interband_onset_eV": null, "reflectance_percent": {"450 nm": 55, "550 nm": 53, "633 nm": 63, "650 nm": 64}, "permittivity_at_633_nm": {"ε1": -7.8, "ε2": 22}, "dip_in_reflectance": {"wavelength_nm": 520, "reflectance_percent": 51}, "interband_ε2": {"0.5 eV": 118, "0.75 eV": 85, "1 eV": 47, "1.25 eV": 49, "1.5 eV": 40, "2 eV": 20, "3 eV": 19, "5 eV": 8.3}, "plasmonic_quality_−ε1/ε2_at_633_nm": 0.36, "colour_CIELAB": {"L*": 79, "a*": 7, "b*": 0, "C*": 7}, "sunlight_absorbed_by_an_opaque_piece_percent": 36, "daylight_through_a_10_nm_film_percent": 23, "absorption_of_a_small_sphere_in_water_um2_per_um3": {"400 to 700 nm": 13, "700 to 1350 nm": 3.5}, "mean_interband_ε2_from_800_to_2500_nm": 65}, "structure": {"cell": {"a": 6.668}, "sites": [["Ta", "4a", 0, 0, 0], ["Ni", "16e", 0.6249, 0.6249, 0.6249], ["Ag", "4c", 0.25, 0.25, 0.25]], "relaxed_in": "r²SCAN", "starting_structure": "a calculated one from the Alexandria database"}, "ground_state": {"method": "r²SCAN", "program": "dft", "energy_above_hull_meV_per_atom": 99, "magnetic_order": "none"}, "notes_on_the_results": {"notes": ["The mean ε₁ first rises through zero at 0.29 eV, but with an ε₂ of 122 that is too damped to count as a plasmon. The lowest zero that is sharp, or has little loss, is the plasmon at 8.78 eV.", "Up to 8 eV, the mean ε₂ of the transitions between bands has a local peak of 127 at 0.6 eV. It is already over 1 at 0.3 eV, the lowest energy that is looked at, so no onset is given. A clear window, in which it stays under 1 just above the plasmon, is looked for only where the plasmon lies under 5 eV.", "The absorption of a small sphere of it in water has no strong, clear peak between 0.5 and 5 eV, but rises to 64 μm² per μm³ by 5 eV. The sphere's plasmon needs ε₁ near −3.5 and a small ε₂."]}, "run_times": {"this_property": ["r²SCAN single point with independent-particle optics (6 atoms, 9×9×9 k-mesh, 103 bands, k·p interpolation between the k-points): 43 s on 4 vCPUs (Intel Xeon)."]}}